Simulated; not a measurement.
{"material": "amorphous SiO₂/largely crystalline HfO₂ with an oxide layer of 75% Th and 25% Mo", "family": "dipole layers between amorphous silica and largely crystalline hafnia", "design": {"dopant": "Mo", "codopant": "Th", "share": 75}, "added_cations_1e14_per_cm2": {"Mo": 1.81, "Th": 5.44}, "method": "Learned potentials made this structure. NEP89 quenched the two films, and PET-MAD relaxed them, and then, with every mass set to 25 u, melted the middle of the stack at 5000 K, held it at 3200 K for 4.5 ps, cooled it to 1400 K in 9 ps and then to 100 K, and relaxed it. r²SCAN at 500 eV (PAW, Γ point, dipole correction) then relaxed it for up to 12 steps, towards 0.12 eV/Å. Atoms tagged 0 stayed where the potentials put them, and those tagged 2 moved as one body. The undoped stacks' and crystalline oxides' values were calculated beforehand in the DFT code, with the same PAW files. A threshold shift is the vacuum step of a blank, which is the same stack with a layer of HfO₂, less this stack's.", "check_against_measurements": "This method missed its check: for six elements, differences between mean shifts were 0.32 V off, where 0.25 was allowed and predicting no change gives 0.44. That supports a large change's direction, and not its size. The other quantities are unchecked. No measured shift was compared for Mo. No measured shift was compared for Th.", "limits": "There is no silicon channel, gate metal or fixed charge, and the layer was put at the interface by hand. The potentials have no explicit long-range electrostatics. PET-MAD's energies favour large dipoles more than r²SCAN's do, so it probably exaggerates differences between layers. The slab's free faces can set its gap. The melt's height is fixed by an assumed volume for each oxide, which the added thickness mostly repeats.", "note": "This is one small glass. Its step scatters from glass to glass by 0.6 to 1.2 V, depending on the layer, so only the mean of many is a prediction. A state's shares are as the DFT code divides it among the atoms, and another division would give other shares.", "zero_of_the_shifts": "The blank only adds HfO₂ to HfO₂, which should shift nothing, yet its vacuum step lies 0.26 ± 0.05 V from that of the stack with no layer, for an unknown cause. So the zero of these shifts is unsure by about that much, and those from the blank were mostly more negative than the measured ones.", "threshold_shift_of_all_cells_V": {"mean": -0.302, "standard_error": 0.068, "cells": 125, "mean_from_the_stack_with_no_layer": -0.033}, "r2SCAN": {"vacuum_step_hafnia_less_silica_eV": -1.341, "slab_gap_eV": 3.319, "highest_filled_state_shares": {"O": 0.85, "Si": 0.0, "Hf": 0.01, "Th": 0.13, "Mo": 0.0}, "lowest_empty_state_shares": {"O": 0.4, "Si": 0.0, "Hf": 0.04, "Th": 0.02, "Mo": 0.54}, "threshold_shift_V": 0.391, "largest_force_left_eV_per_angstrom": 0.265, "dopants": {"Mo": {"effective_coordination_number": 3.94, "oxygen_bond_angstrom": 1.791, "share_of_its_oxygens_on_Si": 0.0, "share_of_its_oxygens_on_Hf": 0.38}, "Th": {"effective_coordination_number": 5.06, "oxygen_bond_angstrom": 2.31, "share_of_its_oxygens_on_Si": 0.16, "share_of_its_oxygens_on_Hf": 0.56}}, "Si_O_Si_bridges": 46, "oxygens_on_one_Si": 4, "O_O_bonds": 0}, "structure_from_the_learned_potentials": {"cell_angstrom": [10.5, 10.5, 30.0], "elements": "O O O O Si O O Si O O O Si O O Si O O Si O O O O O O O O O O Si O Si O Si O O Si O Si O O O O Si O Si O O Si O O Si Si Si O O Si O O O O O Si Si O Si Si O Si Si Si O O O O O O O O O O Hf Hf Hf Hf Hf O Hf O O Hf Hf O O O O O O O O Hf O O O Hf Hf O Hf O O Hf Hf O Hf O O Hf O O O O O O Hf O O Hf Hf Hf O O Hf Hf Hf O Hf O O O O O O O O O O O O Th O Th O Mo O O Th Th O O O Th Mo O Th O O O O O O O", "tags": "01000010101100001000110010110110011101110110101010101000111111100011011021212121222121112212122222112212122111122221211112211211211122221111122111111111111111111111111111", "positions_angstrom": [[1.927, 1.31, 7.65], [0.077, 5.692, 16.616], [3.949, 4.829, 5.879], [0.362, 1.265, 5.529], [1.901, 1.433, 6.017], [4.692, 8.739, 5.395], [6.72, 6.085, 12.328], [2.369, 4.428, 6.009], [5.898, 9.724, 17.328], [0.579, 6.617, 7.453], [0.147, 6.658, 11.843], [5.124, 5.53, 12.517], [9.398, 4.539, 7.23], [5.057, 4.369, 8.08], [8.849, 8.543, 6.075], [2.846, 0.21, 5.503], [9.843, 10.12, 14.935], [0.757, 1.27, 8.767], [10.086, 7.746, 5.354], [2.122, 8.178, 5.874], [1.194, 10.403, 9.56], [8.811, 4.903, 11.377], [7.41, 8.107, 5.442], [7.438, 3.297, 8.455], [5.34, 2.671, 10.011], [5.612, 6.641, 6.689], [4.868, 7.863, 9.493], [0.778, 9.211, 11.838], [5.364, 5.053, 6.649], [0.893, 4.185, 11.766], [4.522, 2.621, 11.404], [6.166, 9.104, 7.513], [8.04, 3.655, 6.978], [2.944, 2.653, 11.172], [0.094, 5.204, 9.541], [8.903, 8.249, 9.268], [9.86, 1.13, 7.962], [10.486, 8.048, 12.659], [6.611, 9.646, 11.953], [0.686, 2.393, 9.91], [2.357, 2.89, 5.456], [8.421, 9.586, 10.075], [7.569, 5.828, 10.923], [6.804, 4.389, 6.168], [1.345, 2.676, 11.392], [1.598, 4.3, 7.465], [4.137, 9.088, 11.739], [5.981, 8.136, 6.205], [8.676, 0.68, 12.3], [1.528, 5.65, 5.254], [5.228, 10.234, 11.365], [9.491, 1.085, 6.375], [6.084, 3.799, 9.168], [8.904, 10.156, 5.923], [3.611, 9.394, 7.701], [0.962, 7.053, 5.936], [4.976, 3.924, 12.266], [10.459, 8.106, 9.587], [8.06, 7.044, 9.985], [2.394, 7.976, 10.186], [6.448, 5.04, 10.107], [8.211, 9.771, 11.701], [3.873, 7.79, 10.785], [8.875, 8.168, 7.649], [4.966, 9.235, 8.592], [0.256, 5.11, 7.968], [4.125, 6.399, 11.577], [10.392, 5.255, 11.138], [3.306, 9.262, 6.102], [1.119, 8.973, 10.272], [5.218, 10.383, 9.718], [8.444, 2.309, 6.155], [2.52, 6.63, 24.684], [2.145, 5.041, 14.614], [2.516, 1.381, 24.686], [4.496, 10.027, 15.073], [6.018, 9.07, 24.742], [5.894, 4.351, 16.247], [4.265, 1.42, 22.732], [6.001, 8.045, 20.95], [9.519, 5.259, 23.212], [4.268, 2.673, 24.316], [0.769, 7.922, 24.314], [6.836, 2.664, 16.701], [7.767, 7.923, 24.314], [9.579, 8.041, 20.789], [0.76, 6.83, 20.575], [9.448, 0.301, 21.102], [7.767, 1.423, 22.731], [0.768, 2.672, 24.315], [0.698, 1.536, 20.653], [2.519, 9.071, 24.746], [9.807, 4.505, 14.143], [0.77, 4.144, 22.926], [0.764, 1.422, 22.73], [2.519, 3.822, 24.744], [9.517, 6.627, 24.684], [7.765, 6.672, 22.729], [2.633, 5.532, 21.02], [2.495, 9.517, 19.358], [6.016, 6.629, 24.684], [9.518, 3.818, 24.737], [4.869, 1.752, 16.632], [2.521, 0.009, 23.217], [9.47, 9.472, 19.336], [6.018, 1.38, 24.686], [6.018, 5.259, 23.213], [8.407, 3.965, 16.462], [9.457, 5.542, 20.989], [7.794, 6.908, 20.632], [4.256, 1.692, 20.578], [7.768, 9.396, 22.926], [6.018, 0.009, 23.216], [9.519, 9.067, 24.737], [6.019, 3.821, 24.741], [7.774, 1.654, 20.562], [4.266, 6.67, 22.727], [2.445, 8.06, 20.833], [7.583, 5.578, 19.028], [2.546, 0.293, 21.054], [6.002, 5.546, 21.11], [4.268, 4.144, 22.927], [4.268, 7.921, 24.314], [0.714, 0.246, 19.164], [4.387, 3.135, 19.119], [7.769, 2.673, 24.315], [6.024, 9.473, 19.476], [5.971, 4.314, 19.536], [4.268, 9.394, 22.927], [0.812, 8.209, 18.864], [2.731, 4.412, 19.17], [4.239, 7.0, 20.634], [9.52, 0.009, 23.214], [0.772, 9.395, 22.928], [2.519, 5.258, 23.214], [7.768, 4.145, 22.925], [5.993, 0.311, 21.06], [0.617, 2.806, 15.78], [6.094, 2.828, 20.926], [9.33, 9.319, 17.326], [8.831, 7.403, 15.399], [9.518, 1.377, 24.687], [0.767, 6.67, 22.73], [2.61, 4.47, 17.223], [7.755, 0.294, 19.138], [2.655, 7.5, 16.362], [8.894, 8.523, 12.563], [4.003, 5.886, 16.181], [2.246, 2.755, 20.301], [7.74, 9.292, 15.822], [2.676, 10.078, 17.217], [4.362, 0.042, 16.683], [5.015, 5.76, 14.09], [7.313, 2.916, 18.67], [9.687, 1.564, 14.063], [7.445, 5.734, 15.008], [4.913, 1.176, 12.04], [4.25, 8.389, 19.111], [7.695, 8.291, 19.124], [9.397, 4.423, 18.538], [0.635, 4.522, 15.329], [0.855, 1.765, 12.608], [0.607, 8.219, 16.197], [0.672, 7.817, 14.072], [4.288, 0.374, 19.102], [4.411, 5.685, 18.991], [6.294, 7.256, 15.934], [0.855, 5.336, 19.171], [9.59, 2.697, 20.106], [7.646, 1.272, 15.52]]}, "structure_after_r2SCAN": {"cell_angstrom": [10.5, 10.5, 30.0], "elements": "O O O O Si O O Si O O O Si O O Si O O Si O O O O O O O O O O Si O Si O Si O O Si O Si O O O O Si O Si O O Si O O Si Si Si O O Si O O O O O Si Si O Si Si O Si Si Si O O O O O O O O O O Hf Hf Hf Hf Hf O Hf O O Hf Hf O O O O O O O O Hf O O O Hf Hf O Hf O O Hf Hf O Hf O O Hf O O O O O O Hf O O Hf Hf Hf O O Hf Hf Hf O Hf O O O O O O O O O O O O Th O Th O Mo O O Th Th O O O Th Mo O Th O O O O O O O", "tags": "01000010101100001000110010110110011101110110101010101000111111100011011021212121222121112212122222112212122111122221211112211211211122221111122111111111111111111111111111", "positions_angstrom": [[1.927, 1.31, 7.65], [-0.517, 5.978, 16.407], [3.949, 4.829, 5.879], [0.362, 1.265, 5.529], [1.901, 1.433, 6.017], [4.692, 8.739, 5.395], [6.67, 6.123, 12.308], [2.369, 4.428, 6.009], [5.339, 10.201, 17.1], [0.579, 6.617, 7.453], [0.089, 6.706, 11.833], [5.092, 5.521, 12.497], [9.398, 4.539, 7.23], [5.057, 4.369, 8.08], [8.849, 8.543, 6.075], [2.846, 0.21, 5.503], [9.598, 10.51, 14.829], [0.757, 1.27, 8.767], [10.086, 7.746, 5.354], [2.122, 8.178, 5.874], [1.216, 10.414, 9.555], [8.778, 4.928, 11.33], [7.41, 8.107, 5.442], [7.438, 3.297, 8.455], [5.321, 2.68, 10.007], [5.612, 6.641, 6.689], [4.877, 7.861, 9.488], [0.863, 9.215, 11.829], [5.364, 5.053, 6.649], [0.876, 4.242, 11.741], [4.491, 2.628, 11.392], [6.166, 9.104, 7.513], [8.04, 3.655, 6.978], [2.911, 2.69, 11.188], [0.084, 5.242, 9.532], [8.864, 8.302, 9.264], [9.86, 1.13, 7.962], [10.432, 8.129, 12.598], [6.579, 9.694, 11.961], [0.678, 2.408, 9.895], [2.357, 2.89, 5.456], [8.338, 9.668, 9.994], [7.538, 5.864, 10.905], [6.804, 4.389, 6.168], [1.308, 2.721, 11.384], [1.598, 4.3, 7.465], [4.121, 9.064, 11.726], [5.981, 8.136, 6.205], [8.559, 0.851, 12.184], [1.528, 5.65, 5.254], [5.183, 10.238, 11.355], [9.491, 1.085, 6.375], [6.083, 3.8, 9.166], [8.904, 10.156, 5.923], [3.611, 9.394, 7.701], [0.962, 7.053, 5.936], [4.986, 3.914, 12.265], [10.414, 8.164, 9.61], [8.021, 7.093, 9.983], [2.389, 7.964, 10.128], [6.43, 5.055, 10.096], [8.164, 9.911, 11.619], [3.856, 7.776, 10.757], [8.875, 8.168, 7.649], [4.966, 9.235, 8.592], [0.256, 5.11, 7.968], [4.085, 6.385, 11.562], [10.36, 5.301, 11.125], [3.306, 9.262, 6.102], [1.131, 8.98, 10.254], [5.187, 10.39, 9.713], [8.444, 2.309, 6.155], [1.946, 7.158, 24.431], [1.88, 5.357, 14.488], [1.942, 1.909, 24.434], [3.885, 10.463, 14.868], [5.444, 9.598, 24.49], [5.361, 4.85, 16.748], [3.691, 1.948, 22.48], [5.439, 8.558, 20.728], [8.945, 5.787, 22.959], [3.694, 3.202, 24.064], [0.196, 8.45, 24.061], [6.329, 3.026, 16.567], [7.193, 8.451, 24.061], [8.999, 8.535, 20.552], [0.196, 7.362, 20.343], [8.883, 0.8, 20.859], [7.194, 1.951, 22.479], [0.195, 3.2, 24.062], [0.144, 2.02, 20.416], [1.945, 9.599, 24.493], [9.633, 4.688, 14.023], [0.196, 4.672, 22.673], [0.19, 1.95, 22.478], [1.945, 4.35, 24.491], [8.943, 7.155, 24.432], [7.192, 7.201, 22.477], [2.071, 6.045, 20.787], [1.942, 10.025, 19.144], [5.443, 7.157, 24.431], [8.945, 4.346, 24.485], [4.35, 2.212, 16.337], [1.947, 0.537, 22.964], [8.902, 9.975, 19.118], [5.444, 1.908, 24.434], [5.444, 5.787, 22.96], [7.859, 4.255, 16.188], [8.886, 6.035, 20.754], [7.214, 7.383, 20.366], [3.704, 2.224, 20.318], [7.194, 9.924, 22.674], [5.444, 0.537, 22.964], [8.945, 9.595, 24.485], [5.445, 4.349, 24.488], [7.189, 2.162, 20.316], [3.692, 7.198, 22.474], [1.888, 8.574, 20.613], [7.107, 6.071, 18.733], [1.986, 0.808, 20.81], [5.423, 6.04, 20.771], [3.694, 4.672, 22.674], [3.694, 8.449, 24.061], [0.154, 0.745, 18.922], [3.772, 3.645, 18.875], [7.195, 3.202, 24.062], [5.465, 9.972, 19.258], [5.402, 4.838, 19.088], [3.694, 9.922, 22.675], [0.267, 8.712, 18.658], [2.144, 4.92, 18.958], [3.689, 7.493, 20.38], [8.946, 0.537, 22.962], [0.198, 9.923, 22.675], [1.945, 5.787, 22.961], [7.194, 4.673, 22.672], [5.428, 0.835, 20.818], [0.314, 3.078, 15.686], [5.524, 3.354, 20.589], [8.808, 9.792, 17.14], [8.44, 7.936, 15.255], [8.945, 1.905, 24.434], [0.193, 7.198, 22.477], [1.939, 4.912, 17.005], [7.184, 0.785, 18.89], [2.241, 7.875, 16.338], [8.889, 8.66, 12.404], [3.572, 6.28, 16.02], [1.656, 3.272, 20.075], [7.237, 9.77, 15.639], [2.097, 10.544, 16.993], [3.799, 0.507, 16.466], [4.945, 5.739, 14.077], [6.849, 3.34, 18.476], [9.486, 1.92, 13.948], [7.188, 6.194, 15.023], [4.855, 1.177, 12.023], [3.697, 8.907, 18.902], [7.117, 8.783, 18.888], [8.898, 4.858, 18.349], [0.395, 4.823, 15.281], [0.755, 1.852, 12.602], [0.186, 8.722, 16.085], [0.434, 7.933, 14.08], [3.734, 0.895, 18.841], [3.782, 6.208, 18.696], [5.861, 7.712, 15.713], [0.285, 5.873, 18.96], [9.047, 3.189, 19.907], [7.217, 1.626, 15.393]]}, "run_times": ["melt and quench of 2 cells with the learned potential PET-MAD, 64 runs (170 atoms): 2,316 to 6,025 s each on 4 vCPUs (AMD EPYC, Intel Xeon).", "r²SCAN relaxation, 127 runs (170 atoms): 137 to 1,621 s each on 16 vCPUs (AMD EPYC, Intel Xeon).", "HSE06 single point, 4 runs (170 atoms): 528 to 2,302 s each on 16 vCPUs (AMD EPYC, Intel Xeon)."]}